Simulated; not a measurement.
{"formula": "InAlF4", "space_group": "C2/c", "property": "spin–orbit splittings at the band edges", "method": {"name": "r²SCAN with spin–orbit coupling", "program": "dft", "known_error": "In our tests on 11 semiconductors with no atom heavier than tellurium, r²SCAN's split-off energies were typically 5% under the measured ones (in Carrier and Wei, arXiv:cond-mat/0403409), while its gaps are usually too narrow, and its spin splittings have had only one test against measurement (Sakano et al., arXiv:1205.3005)."}, "notes": ["The bands, and so the gap, were made self-consistent with spin–orbit coupling, with no atom moved.", "The crystal has an inversion, which with time reversal keeps every level twofold, so no band's spins are split.", "Coordinates of k are in the reciprocal axes of the conventional cell.", "The remaining notes are on the crystal's structure and ground state.", "The gap of a halide in r²SCAN is typically 25 to 35% too narrow, by our tests."], "structure": {"cell": {"a": 13.576, "b": 4.956, "c": 5.133, "beta": 111.31}, "sites": [["In", "4e", 0, 0.2401, 0.25], ["Al", "4c", 0.25, 0.25, 0], ["F", "8f", 0.1158, 0.3527, 0.8809], ["F", "8f", 0.219, 0.0267, 0.6956]], "relaxed_in": "r²SCAN", "starting_structure": "a calculated one from the Alexandria database"}, "values": {"r²SCAN_gap_without_the_coupling_eV": 2.8, "r²SCAN_gap_with_the_coupling_eV": 2.77, "valence_top_at": "near k = (0.83, 0, 0)", "conduction_bottom_at": "near k = (0.44, 0.53, −0.4)", "valence_spin_splitting_meV": 0, "valence_spin_splitting_coefficient_α_eV_Å": 0, "conduction_spin_splitting_meV": 0, "conduction_spin_splitting_coefficient_α_eV_Å": 0}, "ground_state": {"method": "r²SCAN", "program": "dft", "energy_above_hull_meV_per_atom": 22, "magnetic_order": "none"}, "notes_on_the_results": {"notes": ["Without the coupling, neither edge is a threefold level that lies clear of the other bands, so no split-off energy is given."]}, "run_times": {"this_property": ["r²SCAN+SOC single point with band energies (12 atoms, 60 k-points, with a search for the band edges over many further k-points): 11 s on 16 vCPUs (AMD EPYC)."]}}